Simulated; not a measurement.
{"formula": "CsRb2TaPo4", "space_group": "I-42m", "property": "refractive index and optical absorption", "method": {"name": "r²SCAN with spin–orbit coupling, by independent particles, with the shift that would give HSE06's gap without the coupling, and without excitons, local fields or phonons", "program": "dft", "known_error": "In our tests it missed 15 measured gaps of compounds of Tl, Pb or Bi by 0.4 eV on average, mostly too low, and eight refractive indices were 4% too high."}, "notes": ["Each transition is smeared by 0.1 eV, which limits how well an onset is placed.", "The remaining notes are on the crystal's structure and ground state.", "One compound that might be among its lowest competing phases, Ta₂₁Po₁₃ (structure by analogy, space group P6mm, with 136 atoms in its primitive cell), went uncalculated, so the energy above the hull may be too low.", "Nearly all the compounds of Po from which the hull is built are copies of like elements' compounds, so a missing competing phase is likelier than usual.", "Without spin–orbit coupling, the gap in r²SCAN+rVV10 of a compound of Pb, Bi or Po can be far wider than the real one, as it is in PbTe and Bi₂Te₃.", "With spin–orbit coupling a gap in r²SCAN+rVV10 is usually too narrow, so it needn't be nearer the real one than the gap without."], "values": {"refractive_index_at_long_wavelengths": 2.48, "electronic_permittivity": 6.15, "refractive_index_at_589_nm": 2.88, "refractive_index_at_589_nm_by_polarisation": {"across c": 2.89, "along c": 2.85}, "birefringence_at_long_wavelengths": 0.026, "birefringence_at_589_nm": 0.042, "abbe_number": null, "onset_of_direct_absorption_at_1_per_μm_eV": 1.32, "onset_above_band_gap_eV": 0.04, "onset_of_direct_absorption_at_10_per_μm_eV": 2.03, "direct_absorption_at_589_nm_per_μm": 12, "efficiency_of_an_ideal_solar_cell_0.5_μm_thick_by_direct_absorption_percent": 31.8}, "structure": {"cell": {"a": 8.872, "c": 9.256}, "sites": [["Cs", "2a", 0, 0, 0], ["Rb", "4c", 0, 0.5, 0], ["Ta", "2b", 0, 0, 0.5], ["Po", "8i", 0.1762, 0.1762, 0.3304]], "relaxed_in": "r²SCAN+rVV10", "starting_structure": "a guess, made by putting other elements into another crystal's structure, with its cell estimated from like compounds, by learned potentials and a fit to DFT's volumes"}, "ground_state": {"method": "r²SCAN+rVV10", "program": "dft", "energy_above_hull_meV_per_atom": 24, "magnetic_order": "none"}, "notes_on_the_results": {"notes": ["Every transition is moved up by 0.36 eV, which without the coupling would make the least direct gap 1.70 eV, as in HSE06. The coupling narrows r²SCAN's least direct gap by 0.42 eV, to 0.92 eV, which the shift makes 1.28 eV. It narrows r²SCAN's band gap by 0.42 eV, and the same change turns the 1.70 eV in HSE06 into 1.28 eV.", "The polarisations' onsets lie close together: their spread, from where one reaches 1 per μm to where all do, is 0.07 eV.", "Up to 8 eV, the mean ε₂, smoothed by 0.1 eV, has peaks of 6.7 at 3.1 eV, 5.7 at 3.9 eV, 5.1 at 5.5 eV and 6.7 at 6.2 eV.", "Light of 589 nm lies above the direct gap, so the index there is the real part of a complex one, which we haven't tested and which can change fast with the wavelength. The mean index doesn't rise from 656 nm to 486, where it is 2.83 and 2.55, so it has no Abbe number.", "Sunlight (AM1.5G) offers 36.3 mA/cm² above the band gap of 1.28 eV, of which a film 500 nm thick on a mirror, with no reflection at its front, absorbs 35.2. With only the radiative loss of a perfect absorber with that gap, a film's efficiency would be 31.8%.", "Without the coupling, by the same functional and shift, absorption would reach 1 per μm at 1.74 eV, which is 0.04 eV above its band gap of 1.70 eV; the spread between polarisations would be 0.12 eV; at 589 nm the absorption would be 7.7 per μm and the index 2.93; a film's efficiency would be 27.4%."]}, "run_times": {"this_property": ["r²SCAN single point, 2 runs (8 atoms): 5 s (3×3×3 k-mesh) and 12 s (5×5×5 k-mesh) on 4 vCPUs (AMD EPYC).", "r²SCAN single point with band energies, 2 runs (8 atoms, 3×3×3 k-mesh): 9 s (bands at 3 k-points) and 26 s (bands at 39 k-points) on 4 vCPUs (AMD EPYC).", "HSE06 single point with band energies (8 atoms, 45 k-points, bands at 3 k-points): 84 s on 16 vCPUs (Intel Xeon).", "r²SCAN+SOC single point with band energies (8 atoms, 3×3×3 k-mesh, with a search for the band edges over many further k-points): 3.1 min on 16 vCPUs (Intel Xeon).", "r²SCAN+SOC single point with independent-particle optics (8 atoms, 5×5×5 k-mesh, 15×15×15 k-mesh for the optics, 130 empty bands): 24 min on 32 vCPUs (Intel Xeon).", "r²SCAN single point with independent-particle optics (8 atoms, 5×5×5 k-mesh, 15×15×15 k-mesh for the optics, 65 empty bands): 8.1 min on 16 vCPUs (Intel Xeon).", "r²SCAN single point with independent-particle optics (8 atoms, 75 k-points, 65 empty bands, k·p interpolation between the k-points): 6.5 min on 4 vCPUs (AMD EPYC).", "Together these used 17 vCPU-hours."]}}